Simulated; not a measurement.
{"formula": "MgAlB14", "space_group": "Imma", "property": "electric field gradients and quadrupole couplings", "method": {"name": "r²SCAN", "program": "dft", "known_error": "In our tests on 74 crystals, 83 quadrupole couplings of various elements lay typically 10% from the measured ones, and within 25% four times in five, though small ones can be far off."}, "notes": ["The gradients are for atoms at rest. Vzz is the tensor's principal value of largest size. A coupling is the size of eQVzz/h, for the isotope's tabulated quadrupole moment Q (Stone, IAEA, INDC(NDS)-0833, 2021). A site's number counts its element's sites in the structure's order."], "caution": "Some of these results are doubtful; see the notes after them.", "values": {"sites": {"Mg": {"Vzz_1e21_V_per_m2": -0.93, "asymmetry": 0.81, "isotope": "25Mg", "quadrupole_coupling_size_MHz": 4.46, "highest_NQR_line_MHz": 1.22}, "Al": {"Vzz_1e21_V_per_m2": 3.27, "asymmetry": 0.92, "Vzz_axis": "at 86° to its shortest bond (to B)", "isotope": "27Al", "quadrupole_coupling_size_MHz": 11.6, "highest_NQR_line_MHz": 3.1}, "B1": {"Vzz_1e21_V_per_m2": 0.54, "asymmetry": 0.63, "isotope": "11B", "quadrupole_coupling_size_MHz": 0.526, "highest_NQR_line_MHz": 0.28}, "B2": {"Vzz_1e21_V_per_m2": 0.81, "asymmetry": 0.98, "isotope": "11B", "quadrupole_coupling_size_MHz": 0.794, "highest_NQR_line_MHz": 0.456}, "B3": {"Vzz_1e21_V_per_m2": -1.31, "asymmetry": 0.17, "isotope": "11B", "quadrupole_coupling_size_MHz": 1.28, "highest_NQR_line_MHz": 0.646}, "B4": {"Vzz_1e21_V_per_m2": -0.85, "asymmetry": 0.53, "isotope": "11B", "quadrupole_coupling_size_MHz": 0.838, "highest_NQR_line_MHz": 0.438}, "B5": {"Vzz_1e21_V_per_m2": -0.82, "asymmetry": 0.45, "isotope": "11B", "quadrupole_coupling_size_MHz": 0.802, "highest_NQR_line_MHz": 0.414}}}, "structure": {"cell": {"a": 5.9, "b": 10.323, "c": 8.099}, "sites": [["Mg", "4e", 0, 0.25, 0.6519], ["Al", "4c", 0.25, 0.25, 0.25], ["B", "8h", 0, 0.0877, 0.1711], ["B", "8h", 0, 0.1491, 0.3827], ["B", "8h", 0, 0.1669, 0.9679], ["B", "16j", 0.1604, 0.0631, 0.8364], ["B", "16j", 0.2461, 0.0808, 0.0465]], "relaxed_in": "r²SCAN", "starting_structure": "a calculated one from the Alexandria database"}, "ground_state": {"method": "r²SCAN", "program": "dft", "energy_above_hull_meV_per_atom": 28, "magnetic_order": "none"}, "notes_on_the_results": {"notes": ["By Löwdin's projections, Al's p orbital along the axis of Vzz holds 0.41 electrons, and the two across it 0.48 each on average. These counts move charge from anions to cations, so they compare only between sites with like neighbours, and to about 0.03 electron. In our tests an imbalance of under 0.2 electron followed the gradient poorly.", "At Mg, B1, B2, B3, B4 and B5, a coarser mesh of k-points may change the gradient by up to a quarter, or by 0.04 × 10²¹ V/m² where it is small.", "Where the asymmetry is near 1, Vzz's sign and axis say little.", "The remaining notes are on the crystal's structure and ground state.", "The ground state's Fermi level lies about 1.4 eV above a gap of about 1.0 eV, with 2 electrons between them for every 32 atoms."]}, "run_times": {"this_property": ["r²SCAN single point with electric field gradients, 2 runs (32 atoms): 6 s (240 k-points) and 9 s (500 k-points) on 16 vCPUs (AMD EPYC).", "r²SCAN single point (32 atoms, 360 k-points): 10 s on 16 vCPUs (AMD EPYC).", "Together these used 6.7 vCPU-minutes."]}}